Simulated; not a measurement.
{"formula": "Au2ZnSn", "space_group": "Pmmn", "property": "electric field gradients and quadrupole couplings", "method": {"name": "r²SCAN", "program": "dft", "known_error": "These runs use's own PAW data, which differ from the ground state's."}, "notes": ["The gradients are for atoms at rest. Vzz is the tensor's principal value of largest size. A coupling is the size of eQVzz/h, for the isotope's tabulated quadrupole moment Q (Stone, IAEA, INDC(NDS)-0833, 2021).", "Spin–orbit coupling is left out, which can move the gradients at and beside Au and Sn. In our tests it moved some heavy elements' by next to nothing, and Bi's in Bi₂Se₃ by over half."], "caution": "Some of these results are doubtful; see the notes after them.", "structure": {"origin_choice": 2, "cell": {"a": 4.376, "b": 5.677, "c": 6.485}, "sites": [["Au", "4e", 0.25, 0.5054, 0.2217], ["Zn", "2a", 0.25, 0.25, 0.8772], ["Sn", "2b", 0.25, 0.75, 0.6177]], "relaxed_in": "r²SCAN", "starting_structure": "a calculated one from the Alexandria database"}, "values": {"sites": {"Au": {"Vzz_1e21_V_per_m2": 17.7, "asymmetry": 0.98, "isotope": "197Au", "quadrupole_coupling_size_MHz": 234, "highest_NQR_line_MHz": 134}, "Zn": {"Vzz_1e21_V_per_m2": -3.32, "asymmetry": 0.74, "isotope": "67Zn", "quadrupole_coupling_size_MHz": 9.81, "highest_NQR_line_MHz": 2.71}, "Sn": {"Vzz_1e21_V_per_m2": 8.73, "asymmetry": 0.17}}}, "ground_state": {"method": "r²SCAN", "program": "dft", "energy_above_hull_meV_per_atom": 43, "magnetic_order": "none"}, "notes_on_the_results": {"notes": ["By Löwdin's projections in the DFT code, Au's d orbitals hold 9.71 electrons, and dxy + dx²−y² − (dxz + dyz)/2 − dz² is −0.03, with z along the axis of Vzz. These counts move charge from anions to cations, so they compare only between sites with like neighbours, and to about 0.03 electron. A positive imbalance makes Vzz more positive, but uneven p orbitals, which aren't counted, often outweigh it.", "The gradient at Au is less sure than the known error says. Those of linear gold(I) were 11 to 38% too small, and those of square-planar gold(III) up to 1.9 mm/s off, most of all where the measured one is near zero.", "At Zn and Sn, a coarser mesh of k-points may change the gradient by up to a quarter, or by 0.04 × 10²¹ V/m² where it is small.", "Where the asymmetry is near 1, Vzz's sign and axis say little."]}, "run_times": {"this_property": ["r²SCAN single point with electric field gradients (8 atoms, 2,340 k-points): 2.9 min on 4 vCPUs (Intel Xeon).", "r²SCAN single point with electric field gradients on a coarser k-mesh as a check (8 atoms, 1,120 k-points): 61 s on 4 vCPUs (Intel Xeon).", "r²SCAN single point (8 atoms, 540 k-points): 26 s on 4 vCPUs (AMD EPYC).", "Together these used 17 vCPU-minutes."]}}